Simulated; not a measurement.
{"formula": "EuYbI4", "space_group": "P2/m", "property": "Mössbauer parameters", "of": {"nucleus": "151Eu"}, "method": {"name": "r²SCAN+rVV10", "program": "dft", "known_error": "In our tests its isomer shifts missed 26 measured ones by 1.3 mm/s on average, of a range of 14."}, "notes": ["The parameters are for atoms at rest. Velocities are for the γ ray of 21.54 keV. The coupling is eQVzz, for the ground level's tabulated quadrupole moment Q of +903 mb (Stone, IAEA, INDC(NDS)-0833, 2021).", "The isomer shift is against EuF₃, from the density at the nucleus by a straight line that is fitted to the measured shifts of 26 sites. It spreads the shifts of Eu(II) about half as widely again as they are measured. For Eu(III) it has held only in oxides and a fluoride. Beside Cl and Br, r²SCAN left that ion partly divalent, and its shift 4 mm/s too low. We haven't compared this nucleus's calculated couplings with measured ones.", "Spin–orbit coupling is left out, which can move the gradients at and beside Eu, Yb and I. In our tests it moved some heavy elements' by next to nothing, and Bi's in Bi₂Se₃ by over half.", "The gradients are those of the magnetic state, whose order, uneven filling of the orbitals or slight distortion can give a site a gradient or an asymmetry that the structure's symmetry forbids.", "The remaining notes are on the crystal's structure and ground state.", "r²SCAN can make the volume of a compound of divalent Eu 5% too small. r²SCAN binds trivalent Yb too weakly, by about 0.6 eV for each Yb atom beyond its usual error, and divalent YbCl₂ by 0.4, in our tests against measurement.", "r²SCAN puts europium's and ytterbium's filled 4f states too high, so the real gap may be much wider than r²SCAN's.", "The ground state's two gaps alone don't show whether spin–orbit coupling has inverted the bands.", "With spin–orbit coupling a gap in r²SCAN+rVV10 is usually too narrow, unless the bands are inverted, so it needn't be nearer the real one than the gap without.", "r²SCAN+rVV10 can choose the wrong magnetic order, or give one to a crystal that really has none."], "caution": "The crystal's structure or ground state is in some doubt; see the notes after the results.", "values": {"sites": {"Eu": {"isomer_shift_mm_per_s": -13.2, "quadrupole_coupling_mm_per_s": -2.34, "Vzz_1e21_V_per_m2": -1.86, "asymmetry": 0.46, "Vzz_axis": "at 50° to its shortest bond (to I)"}}}, "structure": {"cell": {"a": 6.988, "b": 4.508, "c": 7.852, "beta": 90.2}, "sites": [["Eu", "1a", 0, 0, 0], ["Yb", "1f", 0, 0.5, 0.5], ["I", "2m", 0.2543, 0, 0.3437], ["I", "2n", 0.2618, 0.5, 0.8225]], "relaxed_in": "r²SCAN+rVV10", "starting_structure": "a calculated one from the Open Quantum Materials Database"}, "ground_state": {"method": "r²SCAN+rVV10", "program": "dft", "energy_above_hull_meV_per_atom": 8, "magnetic_order": "ferromagnetic", "kind_of_order_is_decided_in_this_method": false}, "notes_on_the_results": {"notes": ["No hyperfine field is given, since in our tests at Eu and Gd its contact part was 3 to 8 times the whole measured field.", "The remaining notes are on the crystal's structure and ground state.", "The magnetic order is undecided, since the lowest states are too close to rank with confidence.", "The gap depends on the order: in r²SCAN+rVV10 and on the same k-points, another state, with opposed spins and no net moment, has a gap that is 0.05 eV wider."]}, "run_times": {"this_property": ["r²SCAN+rVV10 single point with electric field gradients (6 atoms, 168 k-points, spin-polarised): 40 s on 16 vCPUs (Intel Xeon)."]}}